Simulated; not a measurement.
{"formula": "CaS", "space_group": "Fm-3m", "property": "the optical frequencies, with the atoms that move in each", "method": {"name": "lattice dynamics at Γ, starting from the crystal as relaxed in PBE0", "program": "our DFT code", "run_in": "PBE0", "as_run": ["Our DFT code calculated the vibrations at Γ by perturbation theory in PBE0, for the relaxed crystal."], "in_general": "The harmonic frequencies at the zone centre of the primitive cell are calculated in the ground state's own method and magnetic order, for a metal or an insulator. They leave out the longitudinal shift, anharmonicity and the rest of the zone, so they can't show that a crystal is stable. Against 15 or more crystals' measurements, r²SCAN's and HSE06's highest frequency was typically 2 or 3% off, more if soft. Our DFT code gives the force constants, or VASP the forces on displaced atoms, from which our own scripts take them. The scripts impose the crystal's symmetry and the acoustic sum rule, and find the modes."}, "notes": ["Our DFT code calculated the vibrations at Γ by perturbation theory in PBE0, for the relaxed crystal."], "structure": {"cell": {"a": 5.696}, "sites": [["Ca", "4a", 0, 0, 0], ["S", "4b", 0.5, 0.5, 0.5]], "relaxed_in": "PBE0", "starting_structure": "a measured one from the Crystallography Open Database"}, "values": {"lowest_optical_vibration_at_Γ_in_cm⁻¹": 226, "highest_vibration_at_Γ_without_the_longitudinal_shift_in_cm⁻¹": 226}, "notes_on_the_results": {"notes": ["Optical vibrations at Γ in cm⁻¹: 226 (×3). Its kinetic energy is 56% S and 44% Ca. In a polar crystal these are the transverse frequencies.", "Each element's frequency in cm⁻¹, if one of its atoms moved in every primitive cell, all in step, with the other atoms held, as a root mean square over sites and directions: Ca 151 and S 168. The root mean square of all the frequencies at Γ, with the three acoustic ones as zero, is 160 cm⁻¹."]}, "run_times": {"this_calculation": ["Our DFT code, PBE0 DFPT Γ-point phonons with their ground state (2 atoms, 6×6×6 k-mesh): 13 s on 16 vCPUs (AMD EPYC)."]}}